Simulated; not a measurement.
{"material": "ZrW₂ on ZnO(0001)", "family": "contacts to zinc oxide and gallium oxide", "design": {"semiconductor": "ZnO", "face": "(0001)", "contact": "ZrW2"}, "name": "ZrW₂ on ZnO(0001)", "semiconductor": "ZnO", "semiconductor_face": "(0001)", "contact": "ZrW2", "contact_structure": "relaxed from COD 1540828", "contact_space_group": "Fd-3m", "spin": "none, so any magnetic order is left out", "terminating_element": null, "segregated_element": null, "method": "Periodic cells of alternating semiconductor and contact, each with two interfaces and its own orientation of the contact, which takes the strain. The learned potential PET-MAD chose each cell's endings and arrangement. Our DFT code then relaxed all but the semiconductor's middle in r²SCAN (PAW, 480 eV). A barrier joins r²SCAN's Fermi level to the bulk's HSE06 band edges through the electrostatic potential in that middle, with spin–orbit coupling in the valence edge. It is the named face's, and the interface energy is the mean of that face's and the opposite one's. The interface energy is against the bulk semiconductor and the strained contact, whose strain energy is the learned potential's, at the chemical potentials given, which are in the middle of any range that is left free, and against the pure element for any added atoms. That with no reservoir has each cell at the potentials that favour it least, of those that the two crystals allow. A relaxation has settled once its forces are under 0.12 eV/Å and the next step promises under 0.03 eV, or once they are under 0.35 eV/Å and two steps have gained under 0.03 eV.", "check_against_measurements": {"summary": "This method failed its comparison with measurements on such contacts. Against published electron barriers of 28 contacts on ZnO and β-Ga₂O₃, it was 0.57 eV off (root mean square), and 0.28 eV too low on average. The difference between two contacts was 0.75 eV off, which is worse than the 0.25 eV of predicting none, as it makes barriers vary with the metal far more than measured ones do. Compounds and interface energies are unchecked. That comparison came before the search was made to favour stoichiometric faces, and a rerun of most of its cases was still worse than predicting none. The calculated gaps of ZnO and β-Ga₂O₃ are only 2.50 and 4.19 eV, against a measured 3.35 (as quoted in Allen's thesis, University of Canterbury, 2008) and 4.88 (as quoted by Mock et al., Physical Review B 96, 245205, 2017), so hole barriers are probably too low. So these values are this method's, and aren't known to be a real contact's.", "properties": {}}, "notes": ["on this polar face the barrier is rough, as the potential's slope in the semiconductor's middle is followed in a straight line to the face", "every interface is clean and at 0 K; the search lets the outer 3 to 4 Å of each crystal mix, which for a reactive metal can take up most or all of the contact, as that may be only 11 Å thick", "the search is short and can miss the lowest arrangement, and the barriers have no image lowering or band bending", "the k-mesh is shifted to leave out the zone's centre, so states at a band's very edge aren't sampled; a negative barrier means that the Fermi level lies in the band, and its size is rough", "VASP supplied the band edges' small steps from the k-mesh to the true extrema, and the spin–orbit shift", "in choosing the cells, any more or less O than a stoichiometric face has was priced at whichever end of the semiconductor's range of chemical potentials favours it least", "the search could add or remove outer atoms, so the element that meets the contact needn't be the one that usually ends this face"], "caution": "Some of these results are doubtful; see the notes after them.", "electron_barrier_eV": -1.44, "hole_barrier_eV": 3.94, "hse06_band_gap_eV": 2.5, "interface_energy_J_per_m2": -4.06, "interface_energy_with_no_reservoir_J_per_m2": -1.44, "values_are": "means over the cells", "cells_without_a_result": 0, "barrier_standard_error_eV": 0.27, "barrier_standard_error_is": "from the 0.27 eV by which such a contact's cells usually scatter", "chemical_potentials_against_the_elements_eV": {"Zn": -1.64, "O": -1.64, "Zr": -0.21, "W": -0.1}, "cells": [{"contact_face": "(111)", "contact_strains_percent": [4.0, 4.0], "area_angstrom2": 27.3, "formula": "O32W13Zn27Zr10", "electron_barrier_eV": -1.44, "hole_barrier_eV": 3.94, "interface_energy_J_per_m2": -4.06, "rough_electron_barrier_at_the_opposite_face_eV": 0.54, "depth_of_the_deepest_atom_whose_bonding_differs_from_the_bulks_angstrom": 5.1, "k_mesh": [6, 6, 1], "largest_force_eV_per_angstrom": 0.119, "relaxation_settled": true, "thickest_mixed_layer_angstrom": 3.0, "contact_atoms": 23, "contact_atoms_over_3.6_angstrom_from_the_semiconductors": 9, "structure_from_the_learned_potential": {"lattice_angstrom": [[0.0, 5.61, 0.0], [-4.858, -2.805, 0.0], [2.194, -0.827, 42.514]], "species": ["W", "W", "W", "Zr", "W", "Zr", "O", "O", "O", "Zr", "O", "Zn", "Zn", "Zn", "O", "O", "O", "Zn", "Zn", "Zn", "O", "O", "O", "Zn", "Zn", "Zn", "O", "O", "O", "Zn", "Zn", "Zn", "O", "O", "O", "Zn", "Zn", "Zn", "O", "O", "O", "Zn", "Zn", "Zn", "O", "O", "O", "Zn", "Zn", "Zn", "Zn", "Zn", "O", "Zn", "O", "O", "Zn", "Zn", "Zn", "O", "O", "O", "Zr", "O", "O", "Zr", "O", "W", "O", "Zr", "W", "W", "W", "Zr", "W", "Zr", "W", "W", "W", "Zr", "W", "Zr"], "cartesian_positions_angstrom": [[-3.152, 0.67, -16.556], [-0.707, 4.907, -16.551], [-0.747, 2.102, -16.543], [-3.149, 3.493, -14.922], [-1.567, 0.72, -14.451], [-4.757, 0.723, -13.952], [-3.128, 1.873, -13.298], [-1.746, 4.299, -13.228], [-4.588, -1.299, -13.231], [-3.176, 3.689, -11.846], [-3.08, -0.391, -10.668], [-1.025, -0.545, -10.102], [-0.74, 2.275, -10.099], [-3.353, 1.564, -10.072], [-0.052, 1.898, -8.216], [-1.563, 4.697, -8.176], [-3.24, 1.82, -8.099], [-3.24, -0.076, -7.537], [-4.826, -2.763, -7.484], [-1.647, 2.833, -7.475], [-3.241, -0.015, -5.562], [0.006, 0.01, -5.533], [-1.626, 2.812, -5.527], [-0.001, 1.878, -4.894], [-1.619, 4.684, -4.898], [-3.241, 1.851, -4.906], [0.0, 1.87, -2.929], [-1.619, 4.675, -2.929], [-3.239, 1.87, -2.929], [-3.239, 0.0, -2.296], [0.0, 0.0, -2.296], [-1.619, 2.805, -2.296], [-3.239, 0.0, -0.316], [0.0, 0.0, -0.316], [-1.619, 2.805, -0.316], [0.0, 1.87, 0.316], [-1.619, 4.675, 0.316], [-3.239, 1.87, 0.316], [0.0, 1.87, 2.296], [-1.619, 4.675, 2.296], [-3.239, 1.87, 2.296], [-3.239, 0.0, 2.929], [0.0, 0.0, 2.929], [-1.619, 2.805, 2.929], [-3.256, -0.017, 4.926], [-0.015, -0.001, 4.929], [-1.607, 2.814, 4.942], [0.008, 1.874, 5.656], [-1.64, 4.687, 5.529], [-3.239, 1.857, 5.462], [0.046, 0.348, 7.666], [-1.423, 2.636, 7.721], [-1.665, -0.876, 7.643], [-3.493, -0.061, 7.962], [-3.237, 1.893, 7.519], [-0.179, 2.88, 9.279], [-0.792, 4.635, 9.818], [-3.509, 2.756, 10.53], [-0.576, 1.492, 10.571], [-2.337, 4.233, 10.86], [-2.421, 1.399, 11.239], [-4.765, -0.501, 12.253], [-2.77, -0.17, 12.396], [-2.49, 3.734, 13.835], [-1.27, 0.5, 13.902], [-0.832, 2.552, 14.088], [-3.819, 0.916, 14.067], [-3.993, 2.504, 15.221], [-4.362, -1.154, 15.445], [-2.428, -0.236, 15.582], [-2.515, 2.568, 17.323], [-0.161, 4.109, 17.338], [-0.132, 1.263, 17.371], [-2.586, -0.162, 18.945], [-0.948, 2.666, 19.512], [-4.192, 2.657, 20.019], [-1.769, 1.258, 21.649], [-4.194, -0.136, 21.648], [-1.77, 4.072, 21.651], [-4.199, 2.667, 23.285], [-2.581, -0.134, 23.82], [-0.962, 2.665, 24.344]]}, "structure_relaxed_in_r2scan": {"lattice_angstrom": [[0.0, 5.61, 0.0], [-4.858, -2.805, 0.0], [2.245, -0.891, 42.439]], "species": ["W", "W", "W", "Zr", "W", "Zr", "O", "O", "O", "Zr", "O", "Zn", "Zn", "Zn", "O", "O", "O", "Zn", "Zn", "Zn", "O", "O", "O", "Zn", "Zn", "Zn", "O", "O", "O", "Zn", "Zn", "Zn", "O", "O", "O", "Zn", "Zn", "Zn", "O", "O", "O", "Zn", "Zn", "Zn", "O", "O", "O", "Zn", "Zn", "Zn", "Zn", "Zn", "O", "Zn", "O", "O", "Zn", "Zn", "Zn", "O", "O", "O", "Zr", "O", "O", "Zr", "O", "W", "O", "Zr", "W", "W", "W", "Zr", "W", "Zr", "W", "W", "W", "Zr", "W", "Zr"], "cartesian_positions_angstrom": [[-3.199, 0.712, -16.578], [-0.741, 4.946, -16.575], [-0.779, 2.148, -16.57], [-3.187, 3.545, -14.966], [-1.595, 0.743, -14.476], [-4.801, 0.768, -13.99], [-3.155, 1.91, -13.33], [-1.812, 4.363, -13.294], [-4.607, -1.274, -13.292], [-3.212, 3.666, -11.864], [-3.15, -0.453, -10.61], [-1.021, -0.658, -10.104], [-0.584, 2.12, -10.084], [-3.24, 1.54, -10.073], [-0.034, 1.89, -8.161], [-1.552, 4.691, -8.165], [-3.223, 1.812, -8.091], [-3.22, -0.073, -7.535], [-4.811, -2.78, -7.497], [-1.638, 2.832, -7.494], [-3.233, -0.017, -5.549], [0.012, 0.005, -5.528], [-1.62, 2.81, -5.527], [0.003, 1.875, -4.905], [-1.61, 4.681, -4.904], [-3.234, 1.853, -4.913], [0.0, 1.87, -2.929], [-1.619, 4.675, -2.929], [-3.239, 1.87, -2.929], [-3.239, 0.0, -2.296], [0.0, 0.0, -2.296], [-1.619, 2.805, -2.296], [-3.239, 0.0, -0.316], [0.0, 0.0, -0.316], [-1.619, 2.805, -0.316], [0.0, 1.87, 0.316], [-1.619, 4.675, 0.316], [-3.239, 1.87, 0.316], [0.0, 1.87, 2.296], [-1.619, 4.675, 2.296], [-3.239, 1.87, 2.296], [-3.239, 0.0, 2.929], [0.0, 0.0, 2.929], [-1.619, 2.805, 2.929], [-3.27, -0.024, 4.932], [-0.018, 0.001, 4.941], [-1.609, 2.807, 4.946], [0.0, 1.869, 5.678], [-1.648, 4.684, 5.531], [-3.241, 1.851, 5.472], [0.032, 0.288, 7.683], [-1.424, 2.672, 7.741], [-1.681, -0.882, 7.644], [-3.46, -0.045, 8.033], [-3.22, 1.886, 7.534], [-0.17, 2.874, 9.281], [-0.734, 4.616, 9.929], [-3.495, 2.793, 10.572], [-0.562, 1.513, 10.631], [-2.341, 4.265, 10.859], [-2.422, 1.383, 11.166], [-4.777, -0.467, 12.271], [-2.792, -0.123, 12.438], [-2.495, 3.802, 13.835], [-1.307, 0.574, 13.91], [-0.849, 2.619, 14.149], [-3.858, 0.973, 14.036], [-4.007, 2.547, 15.211], [-4.358, -1.103, 15.447], [-2.432, -0.216, 15.605], [-2.494, 2.565, 17.294], [-0.138, 4.075, 17.323], [-0.122, 1.22, 17.364], [-2.583, -0.19, 18.912], [-0.931, 2.63, 19.472], [-4.184, 2.624, 19.991], [-1.754, 1.232, 21.59], [-4.183, -0.162, 21.602], [-1.752, 4.046, 21.592], [-4.183, 2.648, 23.19], [-2.566, -0.155, 23.717], [-0.945, 2.643, 24.261]]}}], "notes_on_the_results": {"notes": ["in cell 1 one or more of the contact's atoms have at least four O neighbours, as in their oxide, which the mixed layer's thickness can miss; the barrier is that of this reacted interface", "in cell 1 the two interfaces together hold much more O than the semiconductor's formula gives, as the search could add and remove atoms; a real contact with less O to draw on could have another barrier", "at electron barriers under 0.37 eV the Fermi level is inside r²SCAN's own conduction band, whose electrons may hold the barrier up", "in its cell the two crystals have mixed, so the interface isn't abrupt: the barrier there is that of the mixed layer found, and not of the contact's own crystal and face, and the interface energy includes the heat of that reaction, as far as this thin cell and short search let it go", "the search could add or remove atoms at the chemical potentials given, as if from a reservoir, and the interface energy includes what that gained; had the two crystals been their only source, with pure elements left over, the same cells would give −1.44 J/m², or less if those elements reacted in turn"]}, "run_times": ["structure search with the learned potential PET-MAD (82 atoms): 530 s on 16 vCPUs (AMD EPYC).", "r²SCAN relaxation in our DFT code (82 atoms): 257 s on 16 vCPUs (Intel Xeon).", "r²SCAN single point in our DFT code (82 atoms): 341 s on 16 vCPUs (AMD EPYC)."]}